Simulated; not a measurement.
{"formula": "KZnF3", "space_group": "Pm-3m", "property": "lattice thermal conductivity", "of": {"temperature_K": 600}, "method": {"name": "the phonons' Boltzmann equation with three-phonon, four-phonon and isotope scattering, and wave-like tunnelling between branches, on forces from r²SCAN", "program": "The DFT code, phono3py 4.13 and FourPhonon 1.3, with our own scripts for the force constants", "known_error": "In our tests near 300 K, some in PBEsol, crystals that were too anharmonic for this method or had imaginary modes came out at 0.3 to 4 times the measured value."}, "notes": ["Wavevectors q are in the reciprocal axes of the conventional cell.", "The remaining notes are on the crystal's structure and ground state.", "The gap of a halide in r²SCAN is typically 25 to 35% too narrow, by our tests."], "caution": "Some of these results are doubtful; see the notes after them.", "structure": {"cell": {"a": 4.046}, "sites": [["K", "1a", 0, 0, 0], ["Zn", "1b", 0.5, 0.5, 0.5], ["F", "3c", 0, 0.5, 0.5]], "relaxed_in": "r²SCAN", "starting_structure": "a measured one from the Crystallography Open Database"}, "values": {"conductivity_W_per_m_K": null}, "measured": ["The measured thermal conductivity of the lattice is 5.5 W/(m K), at room temperature, on a single crystal (quoted by Knoop, thesis, 2022).", "Defects scatter too, so a real sample's value tends to lie below a perfect crystal's."], "ground_state": {"method": "r²SCAN", "program": "dft", "energy_above_hull_meV_per_atom": 0, "magnetic_order": "none"}, "notes_on_the_results": {"notes": ["The conductivity isn't settled, since in displacements as large as thermal motion's at 600 K the cubic forces are 33.2% of the harmonic ones, and we trust force constants of the lattice at rest only up to 30%. The fitted force constants give no imaginary phonon.", "Its phonons' widths are on average 16.8% of their frequencies, counting none as over 100%, where we trust this perturbation theory only up to 8%. Without four-phonon scattering, whose calculated rates are unsure once they are so high, the mean width would be 8.4%. The solution itself came to 1.65 W/(m K), as a mean over directions. That and the figures below may be far off, and count as no values. In our tests, crystals that were too anharmonic mostly came out at 0.4 to 0.9 times their measured conductivities, but CuI at 4 times. The force constants were fitted to the forces in 74 randomly displaced supercells, with Born charges found by perturbation theory with r²SCAN.", "The heat capacity is 3.04 MJ/(m³ K). In displacements as large as classical thermal motion's, the cubic forces are 33% of the harmonic ones. The strongest bonds set that figure, which says little of a loosely held atom. Over all the modes, most of which carry little heat, the phonons' widths are on average 16.8% of their frequencies, and would be 8.4% without four-phonon scattering. Four-phonon collisions make 34% of the scattering of those that carry the heat.", "Half of the heat is carried by phonons below 93 cm⁻¹, and nine tenths below 313, in a spectrum that reaches 533. Half is carried by free paths of over 1.4 nm, in modes that hold 3.8% of the heat capacity. Half is carried by phonons that are faster than 2.8 km/s, and half by those that live longer than 0.58 ps. These medians follow whichever modes still carry the heat, so more scattering can raise them.", "By frequency, in steps of 50 cm⁻¹ from zero, the shares of the heat are 21, 32, 12, 11, 11, 2, 3 and 5%, with 2% above 400. By branch, counted from the lowest at each wavevector, the first 6 carry 20, 18, 22, 1, 3 and 3%, and the other 9 together 34%.", "These are the 8 modes with the largest shares of the heat on this mesh of 2,197 wavevectors, each with its number of equivalent wavevectors, its frequency, speed and lifetime, and their joint share: branch 3 at q = (1/13, 0, 0), ×6, 37 cm⁻¹, 5.8 km/s, 5.6 ps, 5.0%; branch 3 at q = (1/13, 1/13, 0), ×12, 51 cm⁻¹, 5.5 km/s, 3.3 ps, 4.6%; branch 3 at q = (2/13, 1/13, 0), ×24, 79 cm⁻¹, 5.0 km/s, 1.3 ps, 2.3%; branch 1 at q = (1/13, 0, 0), ×6, 19 cm⁻¹, 3.0 km/s, 9.7 ps, 2.3%; branch 2 at q = (1/13, 0, 0), ×6, 19 cm⁻¹, 3.0 km/s, 9.7 ps, 2.3%; branch 1 at q = (1/13, 1/13, 0), ×12, 27 cm⁻¹, 3.0 km/s, 5.3 ps, 2.1%; branch 2 at q = (1/13, 1/13, 0), ×12, 30 cm⁻¹, 3.2 km/s, 4.3 ps, 2.0%; branch 3 at q = (2/13, 1/13, 1/13), ×24, 86 cm⁻¹, 5.0 km/s, 1.2 ps, 2.0%. The modes nearest Γ also stand for the longer waves that the mesh misses, so their shares, and those of the lowest frequencies, depend on the mesh. The four-phonon rates are sampled at random, so the lifetime and share of a mode that is scattered mostly that way can be far off.", "It would be 58% higher without four-phonon scattering, the same with one isotope of each element, and the same by relaxation times. Tunnelling between modes gives 29% of it, or 0.48 W/(m K), which is left out of the shares of the heat above. Our own correction for the longest sound waves, which phono3py's mesh samples poorly, gives 6% of the conductivity. In grains of 100 nm, whose walls scatter every phonon, it is 1.58 W/(m K), or 96% as much. Of the heat in those grains, tunnelling aside, half is carried below 99 cm⁻¹ and nine tenths below 328, and the lowest three branches carry 57%. Tunnelling isn't calculated again for the mean values without four-phonon scattering, with one isotope of each element and in grains, but is held at 0.48 W/(m K).", "By the fitted force constants, the lowest optical mode at Γ is 132 cm⁻¹, with 76% of its kinetic energy on K, 12% on Zn and 12% on F; and the lowest mode of the waves that double the cell, at R, is 60 cm⁻¹, with 100% of its kinetic energy on F.", "At 600 K its phonons are strongly damped. Heat then also shifts their frequencies, which is left out, and can change the value by a third or more.", "A separate calculation of its harmonic spectrum, by frozen waves, found no imaginary mode at its own wavevectors."]}, "run_times": {"this_property": ["Drawing of randomly displaced supercells: 1 s on 4 vCPUs (AMD EPYC).", "r²SCAN single point, 78 runs: from 7 s (20 atoms, 2×2×2 k-mesh) to 20 s (30 atoms, 18 k-points) on 4 vCPUs (AMD EPYC), summing to 14 min.", "r²SCAN DFPT permittivity and Born charges with their ground state (5 atoms, 128 k-points, further k-points of its own for the field's response): 7 s on 4 vCPUs (Intel Xeon Platinum 8259CL).", "phono3py and FourPhonon, phonon Boltzmann transport with three-phonon scattering and randomly sampled four-phonon processes, after a fit of force constants to given forces (5 atoms, 2,197 three-phonon q-points): 63 s on 16 vCPUs (Intel Xeon).", "Together these used 75 vCPU-minutes."]}}